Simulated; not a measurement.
{"formula": "C10H18CaCl2F2N2O4", "space_group": "P2_1", "property": "orbital make-up of the electronic states", "method": {"name": "r²SCAN+rVV10, with Löwdin's projections of the states", "program": "our DFT code", "known_error": "In our tests on 61 crystals, our DFT code and VASP agreed within 0.05 eV on a centre and 1 point on a share nine times in ten, but another choice of orbitals often changes a share by 10 to 60% of itself, and typically moves a centre by 0.1 eV, or by 0.3 for an early metal's d and 0.7 for a metal's p."}, "notes": ["Our DFT code projects the states on free atoms' orbitals, made orthogonal by Löwdin's method, and our own script averages over energy, so counts and shares are approximate.", "A shell's centre is the mean energy of the middle 80% of its filled states, over all its element's atoms, and its marks are the means around their 10% and 90% points. Its count includes its share of the bonds, so a formally empty shell has one too.", "What a shell has below the lowest energy that is counted, as in the 2s bands of N, O and F, is left out, so its count can be short.", "Energies are from the valence-band top, and states are counted down to −12 eV. A shell may have gaps between its marks, so its centre is a mean and needn't be a level. Weight in a distant band can pull a mark far out, and the centre too.", "The shares of the highest filled and the lowest empty state are means over any states that are degenerate with them. Those within 0.3 eV can differ, since a flatter band nearby can outweigh that state.", "The rest of the states lies in shells that aren't named, such as most elements' outer s, or in no orbital, as between the atoms. Most metals' empty p shells aren't projected on, so their neighbours' counts and shares take in part of that weight.", "The empty d shell of Ca is projected on for the shares, and not for the counts.", "The d shell of Ca is wide enough to take in part of the neighbours' states, so its weight in the filled states can be too high.", "The remaining notes are on the crystal's structure and ground state.", "The gap in r²SCAN+rVV10 is typically 20 to 30% too narrow, by our tests."], "caution": "The crystal's structure or ground state is in some doubt; see the notes after the results.", "values": {"filled_shells": {"C 2p": {"electrons_per_atom": 2.6, "centre_eV": -4.68, "lower_mark_eV": -8.6, "upper_mark_eV": -1.4}, "O 2p": {"electrons_per_atom": 4.9, "centre_eV": -3.25, "lower_mark_eV": -7.0, "upper_mark_eV": -0.5}, "N 2p": {"electrons_per_atom": 3.7, "centre_eV": -4.74, "lower_mark_eV": -9.3, "upper_mark_eV": -0.3}, "H 1s": {"electrons_per_atom": 0.6, "centre_eV": -5.02, "lower_mark_eV": -8.9, "upper_mark_eV": -2.1}, "Cl 3p": {"electrons_per_atom": 5.7, "centre_eV": -0.72, "lower_mark_eV": -1.4, "upper_mark_eV": -0.2}, "F 2p": {"electrons_per_atom": 5.2, "centre_eV": -6.39, "lower_mark_eV": -9.8, "upper_mark_eV": -4.1}}, "shares_within_0.3_eV_of_the_valence_band_top_percent": {"Cl 3p": 37, "O 2p": 22, "C 2p": 20, "N 2p": 13, "H 1s": 3, "F 2p": 3, "the rest": 2}, "shares_within_0.3_eV_of_the_conduction_band_bottom_percent": {"C 2p": 45, "N 2p": 13, "O 2p": 13, "H 1s": 10, "Ca 3d": 4, "the rest": 14}, "shares_of_the_highest_filled_state_percent": {"N 2p": 34, "O 2p": 28, "C 2p": 16, "Cl 3p": 12, "H 1s": 7, "the rest": 3}, "shares_of_the_lowest_empty_state_percent": {"C 2p": 51, "N 2p": 15, "O 2p": 13, "Ca 3d": 7, "H 1s": 7, "the rest": 7}}, "structure": {"cell": {"a": 5.842, "b": 8.927, "c": 16.138, "beta": 97.94}, "sites": [["Ca", "2a", 0.0452, -0.0089, 0.1165], ["C", "2a", 0.0167, 0.4752, 0.5716], ["C", "2a", 0.1121, 0.9946, 0.5015], ["C", "2a", 0.1781, 0.6834, 0.6664], ["C", "2a", 0.2492, 0.8151, 0.8377], ["C", "2a", 0.2267, 0.5656, 0.601], ["C", "2a", 0.3113, 0.4531, 0.3099], ["C", "2a", 0.4432, 0.8133, 0.7829], ["C", "2a", 0.4898, 0.9625, 0.7417], ["C", "2a", 0.4276, 0.4741, 0.6473], ["C", "2a", 0.4647, 0.0758, 0.2837], ["O", "2a", 0.1716, 0.6941, 0.8599], ["O", "2a", 0.2782, 0.0543, 0.2387], ["O", "2a", 0.2949, 0.1175, 0.038], ["O", "2a", 0.3048, 0.8039, 0.0885], ["N", "2a", 0.1711, 0.9456, 0.8602], ["N", "2a", 0.3965, 0.6941, 0.7217], ["H", "2a", -0.0401, 0.3929, 0.6137], ["H", "2a", 0.0474, 0.947, 0.8988], ["H", "2a", 0.0415, 0.6462, 0.7017], ["H", "2a", 0.1291, 0.7917, 0.6381], ["H", "2a", 0.224, 0.0465, 0.8405], ["H", "2a", 0.2736, 0.7013, 0.0699], ["H", "2a", 0.1517, 0.4214, 0.2704], ["H", "2a", 0.3057, 0.224, 0.0261], ["H", "2a", 0.4286, 0.0691, 1.0197], ["H", "2a", 0.3326, 1.0028, 0.7034], ["H", "2a", 0.2854, 0.6239, 0.5482], ["H", "2a", 0.2825, 0.5617, 0.3377], ["H", "2a", 0.4628, 0.8031, 0.1184], ["H", "2a", 0.3668, 0.3748, 0.6775], ["H", "2a", 0.3451, 0.3712, 0.3604], ["H", "2a", 0.4454, 0.9391, 0.3921], ["H", "2a", 0.4014, 0.2792, 0.1755], ["H", "2a", 0.5331, 0.0452, 0.7913], ["Cl", "2a", 0.2032, 0.2928, 0.8073], ["Cl", "2a", 0.2618, 0.4658, 0.0287], ["F", "2a", 0.0719, 1.0907, 0.5602], ["F", "2a", 0.3054, 0.9198, 0.5275]], "relaxed_in": "r²SCAN+rVV10", "starting_structure": "a measured one from the Crystallography Open Database"}, "ground_state": {"method": "r²SCAN+rVV10", "program": "our DFT code", "energy_above_hull_meV_per_atom": 206, "magnetic_order": "none"}, "notes_on_the_results": {"notes": ["The remaining notes are on the crystal's structure and ground state.", "The crystal's relaxation moved far from the starting structure.", "Its volume ends 8% smaller than in the measured structure from which it began. The calculation leaves out thermal and zero-point expansion."]}, "run_times": {"this_property": ["Our DFT code, r²SCAN+rVV10 single point with density of states, 2 runs (78 atoms, 45 k-points, 280-point k-mesh for the density of states): 5.6 to 6.4 min each on 16 vCPUs (AMD EPYC).", "Of these, the runs added for the analysis of the shells (methods run: r²SCAN+rVV10) used 90 vCPU-minutes.", "Of these, the runs added for the analysis of the band edges (methods run: r²SCAN+rVV10) used 1.7 vCPU-hours.", "A calculation may also rest on runs that weren't added for it."]}}